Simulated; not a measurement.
{"formula": "CaLaIrGe2", "space_group": "C2/m", "property": "electric field gradients and quadrupole couplings", "method": {"name": "r²SCAN", "program": "dft", "known_error": "These runs use's own PAW data, which differ from the ground state's."}, "notes": ["The gradients are for atoms at rest. Vzz is the tensor's principal value of largest size. A coupling is the size of eQVzz/h, for the isotope's tabulated quadrupole moment Q (Stone, IAEA, INDC(NDS)-0833, 2021). A site's number counts its element's sites in the structure's order.", "Spin–orbit coupling is left out, which can move the gradients at and beside Ir. In our tests it moved some heavy elements' by next to nothing, and Bi's in Bi₂Se₃ by over half."], "caution": "Some of these results are doubtful; see the notes after them.", "values": {"sites": {"Ca": {"Vzz_1e21_V_per_m2": -1.81, "asymmetry": 0.13, "isotope": "43Ca", "quadrupole_coupling_size_MHz": 1.78, "highest_NQR_line_MHz": 0.382}, "La": {"Vzz_1e21_V_per_m2": -2.64, "asymmetry": 0.67, "isotope": "139La", "quadrupole_coupling_size_MHz": 13.2, "highest_NQR_line_MHz": 2.69}, "Ir": {"Vzz_1e21_V_per_m2": 16.9, "asymmetry": 0.02, "Vzz_axis": "towards a neighbouring Ge", "isotope": "191Ir", "quadrupole_coupling_size_MHz": 333, "highest_NQR_line_MHz": 167}, "Ge1": {"Vzz_1e21_V_per_m2": 12.0, "asymmetry": 0.57, "isotope": "73Ge", "quadrupole_coupling_size_MHz": 57.1, "highest_NQR_line_MHz": 9.26}, "Ge2": {"Vzz_1e21_V_per_m2": 10.8, "asymmetry": 0.09, "isotope": "73Ge", "quadrupole_coupling_size_MHz": 51.4, "highest_NQR_line_MHz": 8.56}}}, "structure": {"cell": {"a": 11.102, "b": 4.339, "c": 10.619, "beta": 117.04}, "sites": [["Ca", "4i", 0.0092, 0, 0.3366], ["La", "4i", 0.1945, 0, 0.1186], ["Ir", "4i", 0.2748, 0, 0.6631], ["Ge", "4i", 0.3321, 0, 0.4474], ["Ge", "4i", 0.4892, 0, 0.1195]], "relaxed_in": "r²SCAN", "starting_structure": "a calculated one, made by putting other elements into a structure from the Materials Project or the Crystallography Open Database and relaxing it with the learned potential PET-OMat"}, "ground_state": {"method": "r²SCAN", "program": "dft", "energy_above_hull_meV_per_atom": 56, "magnetic_order": "none"}, "notes_on_the_results": {"notes": ["By Löwdin's projections in the DFT code, Ir's d orbitals hold 8.08 electrons, and dxy + dx²−y² − (dxz + dyz)/2 − dz² is −0.05, with z along the axis of Vzz. These counts move charge from anions to cations, so they compare only between sites with like neighbours, and to about 0.03 electron. A positive imbalance makes Vzz more positive, but uneven p orbitals, which aren't counted, often outweigh it.", "The gradient at Ir is less sure than the known error says.", "At Ca, La, Ge1 and Ge2, a coarser mesh of k-points may change the gradient by up to a quarter, or by 0.04 × 10²¹ V/m² where it is small."]}, "run_times": {"this_property": ["r²SCAN single point with electric field gradients (10 atoms, 1,920 k-points): 46 s on 16 vCPUs (Intel Xeon).", "r²SCAN single point with electric field gradients on a coarser k-mesh as a check (10 atoms, 960 k-points): 1.9 min on 4 vCPUs (Intel Xeon).", "r²SCAN single point (10 atoms, 480 k-points): 20 s on 16 vCPUs (AMD EPYC).", "Together these used 25 vCPU-minutes."]}}